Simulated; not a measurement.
{"formula": "ZrNi4Si2", "space_group": "P4_2/mnm", "property": "optical response and colour of a metal", "method": {"name": "r²SCAN", "program": "dft", "known_error": "In our tests on 21 metals, its reflectance near 633 nm missed the measured one by 4 percentage points in the median, but by 19 to 28 in copper, TiN and AuAl₂, and in an earlier test by 38 in VN."}, "notes": ["The spectrum is that of independent particles, without local fields or spin–orbit coupling. The free electrons' damping isn't calculated, but taken as 0.1 eV. The transitions between bands are smeared by 0.1 eV, and their lifetimes, which would smooth peaks and dips, are left out.", "A reflectance is a flat surface's at normal incidence, and the colour is that of its mirror reflection in daylight. They and ε are means over polarisations. The film is free-standing and has that mean ε, and the sunlight is AM1.5G. The sphere is far smaller than the wavelength, and a value for a range is a mean over photon energy.", "The lowest plasmon is taken as the first energy at which ε₁ rises through zero with an ε₂ under 2, or under 5 if that zero is sharp. The strongest peak of energy loss can lie far higher. Over 8 eV ε₁ often grazes zero, so the plasmon can be many eV wide, and another zero could have counted. Its energy hasn't been tested against measurement."], "structure": {"cell": {"a": 6.92, "c": 3.645}, "sites": [["Zr", "2a", 0, 0, 0], ["Ni", "8i", 0.1578, 0.5886, 0], ["Si", "4f", 0.2806, 0.2806, 0]], "relaxed_in": "r²SCAN", "starting_structure": "a calculated one from the Alexandria database"}, "values": {"unscreened_plasma_energy_of_free_electrons_eV": 2.98, "least_unscreened_plasma_energy_over_polarisations_eV": 2.83, "polarisation_of_plasmon_and_onset": "along c", "lowest_plasmon_eV": 18.55, "interband_onset_eV": null, "reflectance_percent": {"450 nm": 46, "550 nm": 51, "633 nm": 60, "650 nm": 62}, "permittivity_at_633_nm": {"ε1": -6.7, "ε2": 16}, "interband_ε2": {"0.5 eV": 119, "0.75 eV": 52, "1 eV": 29, "1.25 eV": 32, "1.5 eV": 31, "2 eV": 15, "3 eV": 10, "5 eV": 9.3}, "plasmonic_quality_−ε1/ε2_at_633_nm": 0.42, "colour_CIELAB": {"L*": 78, "a*": 4, "b*": 8, "C*": 8}, "sunlight_absorbed_by_an_opaque_piece_percent": 40, "daylight_through_a_10_nm_film_percent": 31, "width_of_hyperbolic_range_eV": 0.0, "absorption_of_a_small_sphere_in_water_um2_per_um3": {"400 to 700 nm": 20, "700 to 1350 nm": 4.6}, "mean_interband_ε2_from_800_to_2500_nm": 46}, "ground_state": {"method": "r²SCAN", "program": "dft", "energy_above_hull_meV_per_atom": 45, "magnetic_order": "none"}, "notes_on_the_results": {"notes": ["The free electrons' plasma energy is 2.98 eV (2.8 across c and 3.3 along c). The plasmon is given for light polarised along c, where the crystal conducts best. That polarisation's ε₁ first rises through zero at 2.58 eV, but with an ε₂ of 10 that is too damped to count as a plasmon. The lowest zero that is sharp, or has little loss, is the plasmon at 18.55 eV.", "For light polarised along c, the ε₂ of the transitions between bands is already over 1 at 0.3 eV, the lowest energy that is looked at, so no onset is given. A clear window, in which it stays under 1 just above the plasmon, is looked for only where the plasmon lies under 5 eV.", "At 633 nm, depending on the polarisation, it reflects 58% across c and 64% along c, a contrast of 6 points.", "The absorption of a small sphere of it in water has no strong, clear peak between 0.5 and 5 eV, but rises to 48 μm² per μm³ by 5 eV. The sphere's plasmon needs ε₁ near −3.5 and a small ε₂.", "From 4.49 eV to 5.07 eV, ε₁ is negative for one polarisation and positive for another, and that is the widest of several such stretches. But to count as hyperbolic it has to be larger in size than ε₂ in both, and no such range is 0.05 eV wide. Within that stretch it comes nearest at 4.76 eV, where ε is 2.2 + 9.5i across c and −0.43 + 9.1i along c."]}, "run_times": {"this_property": ["r²SCAN single point with independent-particle optics (14 atoms, 350 k-points, 175-point k-mesh for the optics, 200 bands, k·p interpolation between the k-points): 2.7 min on 4 vCPUs (Intel Xeon)."]}}